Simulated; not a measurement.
{"formula": "CrB", "space_group": "Pnma", "property": "Bader charges", "method": {"name": "r²SCAN, with Bader's analysis of the density", "program": "our DFT code", "known_error": "In our tests on over 100 crystals, our DFT code's and VASP's mean charges of an element differed by 0.01 e in the median, and by about 0.3 e at most, in perchlorates, where our DFT code's match a calculation with all the electrons."}, "notes": ["A Bader charge is not an oxidation state: in a salt it's usually smaller, and in an alloy it also counts how the atoms share the space.", "Our own script averages the atoms' charges, and gives any maximum of the density on a bond between two like atoms of a non-metal or metalloid to those atoms.", "Electrons between the atoms, as in an electride, count as an atom's unless the density has a maximum there.", "The remaining notes are on the crystal's structure and ground state.", "r²SCAN puts the magnetic metals Cr, Fe and Co too low in energy beside many of their compounds, so one that has been made can seem unstable, most of all where that element is among its competing phases.", "r²SCAN can give a metal moments that are too large, or that the real one lacks, and can choose the wrong order."], "caution": "The crystal's structure or ground state is in some doubt; see the notes after the results.", "values": {"mean_charges_e": {"Cr": 0.86, "B": -0.86}, "mean_basin_volumes_Å3": {"Cr": 8.8, "B": 8.1}}, "structure": {"cell": {"a": 5.481, "b": 2.928, "c": 4.202}, "sites": [["Cr", "4c", 0.1753, 0.25, 0.1228], ["B", "4c", 0.035, 0.25, 0.6104]], "relaxed_in": "r²SCAN", "starting_structure": "a calculated one from the Alexandria database"}, "ground_state": {"method": "r²SCAN", "program": "our DFT code", "energy_above_hull_meV_per_atom": 32, "magnetic_order": "antiferromagnetic"}, "notes_on_the_results": {"notes": ["The remaining notes are on the crystal's structure and ground state.", "The crystal lies 32 meV per atom above another structure of this formula, one from the Materials Project in space group I4_1/amd.", "In its magnetic order, a distortion strains the crystal by up to 0.3%, which is averaged out in the structure that is given."]}, "run_times": {"this_property": ["Our DFT code, r²SCAN single point with Bader charges (16 atoms, 672 k-points, spin-polarised): 98 s on 16 vCPUs (AMD EPYC)."]}}